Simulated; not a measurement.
{"formula": "KS2O3", "space_group": "Cc", "property": "relaxed structure and formation energy", "method": {"name": "r²SCAN", "program": "dft", "known_error": "On oxides and halides in our tests, it missed measured formation enthalpies by 0.07 eV per atom and volumes by 1% on average. Its competing phases and elements may have used any of our builds. Put on one zero, their energies agreed within 0.13 meV per atom in nine of ten, but about one magnetic run in fifty ended in another state."}, "notes": ["A learned potential took the relaxation's first steps, and DFT finished it. No distortion of lower symmetry was looked for, except any that an order of spins or orbitals brings, so the crystal may be unstable against one.", "The hull is built from a list of measured and predicted phases of these elements, in the same method. Most of those were relaxed by a learned potential and then loosely by DFT, which in a few left the potential's cell as it was.", "A label such as K1 counts that element's sites, in the structure's order.", "The formation energy is relative to bcc K, orthorhombic S₈ and O₂ molecules.", "Our list of phases has no other structure of this formula, so none was compared.", "The gap in r²SCAN is typically 20 to 30% too narrow, by our tests."], "values": {"formation_energy_eV_per_atom": -1.464, "energy_above_hull_meV_per_atom": 39, "cohesive_energy_eV_per_atom": 4.01, "band_gap_eV": 4.16, "gap_is_direct": false, "least_direct_gap_eV": 4.19, "density_g_per_cm3": 2.28, "volume_Å3_per_atom": 18.34, "magnetic_order": "none", "dimensions_of_bonding": 3, "is_polar": true, "nearest_neighbours_Å": {"S–O": 1.45, "S–S": 2.01, "K–O": 2.63}, "neighbours": {"K1": "6 O at 2.63 to 3.03 Å and 1 S at 3.47 Å [1 more S at 3.58 Å]", "K2": "8 O (6 at 2.67 to 3.01 and 2 at 3.43 to 3.49 Å) [1 more O at 3.65 Å]", "K3": "9 O at 2.69 to 3.22 Å", "K4": "8 O at 2.72 to 3.10 Å", "S1": "2 S at 2.01 and 2.16 Å (104° apart) and 1 K at 3.47 Å", "S2, S7 and S8": "2 S at 2.01 to 2.17 Å (101 to 107° apart)", "S3, S4, S5 and S6": "3 O at 1.45 to 1.47 Å and 1 S at 2.13 to 2.17 Å", "O1": "1 S at 1.45 Å and 1 K at 2.63 Å", "O2, O3, O4, O11 and O12": "1 S at 1.45 to 1.46 Å and 2 K at 2.67 to 2.97 Å", "O5, O7, O8 and O9": "1 S at 1.46 Å and 3 K at 2.72 to 3.10 Å", "O6": "1 S at 1.47 Å and 4 K (2 at 2.79, 1 at 3.22 and 1 at 3.43 Å)", "O10": "1 S at 1.47 Å and 4 K (3 at 2.84 to 3.09 and 1 at 3.49 Å)"}, "shortest_distances_of_other_pairs_Å": {"K–S": 3.37}, "lowest_mixture_of_other_formulas": [{"formula": "K2S2O7", "space_group": "C2/c", "share_of_atoms": 0.611, "formation_energy_eV_per_atom": -1.808, "structure_is_from": "the Materials Project"}, {"formula": "K2SO4", "space_group": "Pnma", "share_of_atoms": 0.194, "formation_energy_eV_per_atom": -2.047, "structure_is_from": "the Materials Project"}, {"formula": "S", "share_of_atoms": 0.194}], "energy_above_that_mixture_meV_per_atom": 39}, "measured": ["Measured at an unlisted temperature: a = 22.093 Å, b = 8.000 Å, c = 10.109 Å and β = 102.25° (Christidis et al., Zeitschrift für Kristallographie 188, 31, 1989; COD 8104295). The relaxed volume is 0.8% larger. In the measured cell, the relaxed fractional coordinates put every atom within 0.09 Å of its measured place.", "Measured: density 2.296 g/cm³.", "Measured: density 2.29 g/cm³.", "Measured: formation enthalpy -422 kcal/mol for K2S4O6 (298 K).", "Measured: formation enthalpy -422 kcal/mol for K2S4O6, or -1.52 eV/atom (monoclinic).", "Measured: volume 18.19 Å³/atom (diffraction)."], "structure": {"cell": {"a": 22.225, "b": 8.005, "c": 10.137, "beta": 102.48}, "sites": [["K", "4a", 0, 0.0725, 0], ["K", "4a", 0.1551, 0.4118, 0.0613], ["K", "4a", 0.2053, 0.1151, 0.6763], ["K", "4a", 0.2918, 0.3453, 0.3906], ["S", "4a", 0.0099, 0.4468, 0.1759], ["S", "4a", 0.0319, 0.3104, 0.3458], ["S", "4a", 0.0551, 0.3165, 0.7326], ["S", "4a", 0.1188, 0.1941, 0.3451], ["S", "4a", 0.2727, 0.1699, 0.0069], ["S", "4a", 0.3639, 0.3707, 0.7187], ["S", "4a", 0.3688, 0.2108, 0.023], ["S", "4a", 0.3783, 0.1429, 0.8372], ["O", "4a", 0.0136, 0.1993, 0.6497], ["O", "4a", 0.0585, 0.3012, 0.877], ["O", "4a", 0.1153, 0.3315, 0.6979], ["O", "4a", 0.1162, 0.058, 0.4388], ["O", "4a", 0.1179, 0.1438, 0.2062], ["O", "4a", 0.1674, 0.3167, 0.3959], ["O", "4a", 0.2405, 0.299, 0.9168], ["O", "4a", 0.2595, 0.0012, 0.9537], ["O", "4a", 0.2656, 0.1891, 0.1463], ["O", "4a", 0.2972, 0.3908, 0.6711], ["O", "4a", 0.3917, 0.5041, 0.8089], ["O", "4a", 0.395, 0.3293, 0.6102]], "relaxed_in": "r²SCAN", "before_relaxation": {"source": "a measured one from the Crystallography Open Database", "space_group": "Cc", "cell": {"a": 22.093, "b": 8, "c": 10.109, "beta": 102.25}, "sites": [["K", "4a", 0, 0.0691, 0], ["K", "4a", 0.1562, 0.4131, 0.057], ["K", "4a", 0.2045, 0.1138, 0.6769], ["K", "4a", 0.2931, 0.3424, 0.3895], ["S", "4a", 0.0109, 0.4502, 0.1752], ["S", "4a", 0.0334, 0.3122, 0.3453], ["S", "4a", 0.0553, 0.3179, 0.7344], ["S", "4a", 0.119, 0.1971, 0.3408], ["S", "4a", 0.2764, 0.1677, 0.0084], ["S", "4a", 0.3653, 0.3644, 0.7194], ["S", "4a", 0.3713, 0.2089, 0.0225], ["S", "4a", 0.3797, 0.1392, 0.8351], ["O", "4a", 0.016, 0.2018, 0.6484], ["O", "4a", 0.0567, 0.3013, 0.8763], ["O", "4a", 0.1164, 0.3334, 0.7055], ["O", "4a", 0.1171, 0.0604, 0.4333], ["O", "4a", 0.1176, 0.1488, 0.2017], ["O", "4a", 0.1676, 0.318, 0.3906], ["O", "4a", 0.2439, 0.2963, 0.9192], ["O", "4a", 0.2628, 0.001, 0.955], ["O", "4a", 0.2696, 0.1873, 0.1475], ["O", "4a", 0.2986, 0.3848, 0.6726], ["O", "4a", 0.3929, 0.497, 0.8092], ["O", "4a", 0.3965, 0.3241, 0.6107]]}}, "notes_on_the_results": {"notes": ["Its formula gives only the ratio of its atoms. Judged by their distances, some form S4O6 groups.", "The relaxed crystal is itself among the listed phases, one from the Materials Project, and the Materials Project or the COD lists a sample in its space group.", "No moments survive from a start with parallel spins.", "The band gap is indirect, from a point near k = (0.89, 0.4, 0) to Γ. The least direct gap lies at a point near k = (1, 0.25, 0). Here k is in the reciprocal axes of the conventional cell."]}, "run_times": {"relaxation_and_ground_state": ["The learned potential PET-MAD, first guess at the structure, which DFT may not use (48 atoms): 18 s on 4 vCPUs (Intel Xeon).", "r²SCAN single point, 2 runs (48 atoms): 31 s (15 k-points, spin-polarised) and 38 s (50 k-points) on 16 vCPUs (AMD EPYC).", "r²SCAN relaxation (48 atoms, 15 k-points, 7 steps): 39 s on 16 vCPUs (AMD EPYC).", "r²SCAN single point with band energies, 2 runs (48 atoms, 15 k-points): 55 s (bands at 28 k-points) and 65 s (bands at 42 k-points) on 16 vCPUs (AMD EPYC).", "Together these used 62 vCPU-minutes."]}}